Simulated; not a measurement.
{"material": "Cr(110) on Ta-ended Ta₂AlC(0001) (211 MAX structure)", "family": "metal films on conducting carbides and nitrides", "design": {"metal": "Cr(110)", "substrate": "Ta2AlC(0001):Ta"}, "interface": "Cr(110) on Ta-ended Ta₂AlC(0001) (211 MAX structure)", "metal_structure": "bcc", "model": "A clean film on a clean face, at 0 K. It is strained to a common cell with at least six of its atoms to a layer, and never to a smaller one or a multiple of that, even where the two lattices match, so it usually meets the face at many different sites. The work of adhesion is the work to part them, or twice the metal's surface energy if that is less. The contact angle follows from it by the Young–Dupré equation.", "method": "r²SCAN+rVV10 with PAW at 450 eV, in our DFT code. The learned potential PET-MAD searched for the face's reconstruction and the film's placing, and DFT relaxed the lowest that it found, with the ceramic's lower half held and the film's outer layers rigid. There is no dipole correction. Each material's crystal and surface energy, and an insulator's band edges, were calculated once beforehand, and aren't among this design's timed runs.", "check_against_measurements": {"summary": "The work of adhesion was compared with published wetting, mostly read at second hand (Samsonov 1980, Xiao 1996, Nicholas 1998, Frage 2002, and others). Nearly all is of liquid drops, whose works were divided by 0.78, the median ratio of the liquids' measured tensions to the calculated surface energies. Only six pairs on these crystals were scored, too few for a verdict. Changes between Ag, Cu, Co and Ni on TiN were 0.89 J/m² off, against 1.68 for predicting none. The one change of substrate was 2.7 J/m² off, against a single doubtful angle for Co on ZrN, so the least change is supported only for a change of metal. On TiN and TiC, Ag, Cu, Co and Sn came out 0.5 to 1.2 J/m² too high. Pairs that reacted in the laboratory or were disputed were left out, though some are allowed here, such as Co on TiC. The angle was not scored, and the height is unchecked. Those six are all on the rock salt structure. Two that were found later, Cu on Mo₂C and Ag on Ti₂SnC, were missed by 0.1 and 0.2 J/m². The second was calculated to wet fully, so its value is just twice silver's surface energy. The other structures are unchecked, as are films of Sb, Bi and compounds.", "properties": {"work of adhesion": {"bar": "missed, with an error in a change of 1.30 J/m² where at most 0.45 was allowed, on 4 independent changes where 8 were needed", "least_change_taken_as_resolved": "1.5 J/m²"}}}, "warnings": ["This face's ending names its highest atoms, or an ionic crystal's highest cation, which needn't make up its whole outer plane.", "This method makes chromium far too magnetic, with 2.4 to 2.8 μB inside test films and a lattice constant of 2.945 Å in our DFT code, and 2.7 μB and 2.950 Å for the crystal in VASP, against a measured 0.62 μB and 2.884 Å (as quoted by Harris-Lee et al. 2021, arXiv:2103.02532). Held nonmagnetic, in cells of other strains, its surface energy was a quarter higher, and its work to part about 0.1 J/m² higher on three oxides and 1.0 higher on one nitride. So its values needn't be real chromium's.", "The pair was screened for reactions by a potential with no spin, which can miss this metal's."], "caution": "Some of these results are doubtful; see the notes after them.", "work_of_adhesion_J_per_m2": 4.64, "work_to_part_J_per_m2": 4.64, "work_to_part_before_sides_relax_J_per_m2": 4.78, "work_to_part_by_PET_MAD_J_per_m2": 5.43, "contact_angle_degrees": 61, "metal_surface_energy_J_per_m2": 3.13, "ceramic_surface_energy_mean_of_both_faces_J_per_m2": 2.78, "first_layer_above_highest_ceramic_atom_angstrom": 2.39, "first_layer_to_nearest_ceramic_atom": {"Cr–Al": {"least_angstrom": 7.22, "mean_angstrom": 7.26}, "Cr–Ta": {"least_angstrom": 2.62, "mean_angstrom": 2.72}, "Cr–C": {"least_angstrom": 3.69, "mean_angstrom": 3.83}}, "in_the_top_angstrom_of_a_cell_of_the_bare_face": "1 Ta", "area_angstrom2": 81.6, "film_principal_strains": [0.0634, 0.042], "angle_as_laid_between_film_shortest_in_plane_bond_and_face_shortest_repeat_degrees": 19.1, "k_mesh": [5, 2, 1], "crystals": ["Ta₂AlC is indexed in P63/mmc, with a = 3.069 Å, c = 13.909 Å, as DFT relaxed it. It started from the Materials Project's entry mp-1025441, which PET-MAD relaxed first."], "structure_relaxed_by_PET_MAD": {"cell_angstrom": [[-0.0, 5.315, 0.0], [-15.343, 0.0, 0.0], [0.0, 0.0, 30.808]], "elements": ["Al", "Al", "Al", "Al", "Al", "Al", "Al", "Al", "Al", "Al", "Ta", "Ta", "Ta", "Ta", "Ta", "Ta", "Ta", "Ta", "Ta", "Ta", "C", "C", "C", "C", "C", "C", "C", "C", "C", "C", "Ta", "Ta", "Ta", "Ta", "Ta", "Ta", "Ta", "Ta", "Ta", "Ta", "Al", "Al", "Al", "Al", "Al", "Al", "Al", "Al", "Al", "Al", "Ta", "Ta", "Ta", "Ta", "Ta", "Ta", "Ta", "Ta", "Ta", "Ta", "C", "C", "C", "C", "C", "C", "C", "C", "C", "C", "Ta", "Ta", "Ta", "Ta", "Ta", "Ta", "Ta", "Ta", "Ta", "Ta", "Cr", "Cr", "Cr", "Cr", "Cr", "Cr", "Cr", "Cr", "Cr", "Cr", "Cr", "Cr", "Cr", "Cr", "Cr", "Cr", "Cr", "Cr", "Cr", "Cr", "Cr", "Cr", "Cr", "Cr", "Cr", "Cr", "Cr", "Cr", "Cr", "Cr", "Cr", "Cr", "Cr", "Cr", "Cr", "Cr", "Cr", "Cr", "Cr", "Cr", "Cr", "Cr", "Cr", "Cr", "Cr", "Cr", "Cr", "Cr"], "positions_angstrom": [[-12.277, 1.773, 5.5], [-13.812, 4.431, 5.5], [-9.209, 1.773, 5.5], [-10.743, 4.431, 5.5], [-6.14, 1.773, 5.5], [-7.674, 4.431, 5.5], [-3.071, 1.773, 5.5], [-4.606, 4.431, 5.5], [-0.003, 1.773, 5.5], [-1.537, 4.431, 5.5], [-10.746, 0.889, 7.719], [-12.28, 3.547, 7.719], [-7.677, 0.889, 7.719], [-9.212, 3.547, 7.719], [-4.609, 0.889, 7.719], [-6.143, 3.547, 7.719], [-1.54, 0.889, 7.719], [-3.074, 3.547, 7.719], [-13.815, 0.889, 7.719], [-0.006, 3.547, 7.719], [-12.278, 0.002, 8.976], [-13.812, 2.659, 8.976], [-9.209, 0.002, 8.976], [-10.743, 2.659, 8.976], [-6.14, 0.002, 8.976], [-7.675, 2.659, 8.976], [-3.072, 0.002, 8.976], [-4.606, 2.659, 8.976], [-0.003, 0.002, 8.976], [-1.537, 2.659, 8.976], [-12.275, 1.772, 10.237], [-13.809, 4.429, 10.237], [-9.206, 1.772, 10.237], [-10.74, 4.429, 10.237], [-6.137, 1.772, 10.237], [-7.672, 4.429, 10.237], [-3.069, 1.772, 10.237], [-4.603, 4.429, 10.237], [-0.0, 1.772, 10.237], [-1.534, 4.429, 10.237], [-10.754, 0.878, 12.484], [-12.272, 3.529, 12.482], [-7.682, 0.887, 12.476], [-9.214, 3.539, 12.478], [-4.6, 0.872, 12.482], [-6.136, 3.549, 12.482], [-1.542, 0.881, 12.478], [-3.082, 3.535, 12.484], [-13.808, 0.891, 12.482], [-0.01, 3.544, 12.476], [-12.278, 1.759, 14.734], [-13.805, 4.431, 14.701], [-9.224, 1.766, 14.712], [-10.729, 4.414, 14.72], [-6.133, 1.774, 14.701], [-7.676, 4.437, 14.707], [-3.057, 1.756, 14.72], [-4.606, 4.417, 14.734], [-15.347, 1.779, 14.707], [-1.552, 4.423, 14.712], [-12.28, 5.283, 15.974], [-13.826, 2.664, 15.984], [-9.221, 5.318, 15.993], [-10.716, 2.641, 16.008], [-6.155, 5.321, 15.984], [-7.665, 2.669, 15.933], [-3.044, 5.299, 16.008], [-4.609, 2.626, 15.974], [-15.337, 5.327, 15.933], [-1.55, 2.661, 15.993], [-10.796, 0.852, 17.284], [-12.257, 3.493, 17.231], [-7.699, 0.924, 17.207], [-9.144, 3.544, 17.267], [-4.586, 0.835, 17.231], [-6.137, 3.542, 17.283], [-1.472, 0.886, 17.267], [-3.124, 3.51, 17.284], [-13.809, 0.884, 17.283], [-15.37, 3.581, 17.207], [-12.474, 4.56, 19.554], [-9.7, 6.344, 19.555], [-15.044, 7.853, 19.528], [-20.189, 4.447, 19.503], [-17.821, 6.148, 19.58], [-22.677, 7.964, 19.531], [-12.517, 7.104, 19.503], [-10.149, 3.491, 19.58], [-15.005, 5.307, 19.531], [-20.146, 7.217, 19.554], [-17.372, 3.686, 19.555], [-22.715, 5.196, 19.528], [-13.763, 6.218, 21.38], [-11.266, 7.944, 21.358], [-16.258, 4.485, 21.358], [-21.431, 6.209, 21.368], [-18.851, 8.036, 21.367], [-24.01, 4.419, 21.362], [-11.18, 5.378, 21.367], [-23.93, 7.143, 21.358], [-13.759, 3.552, 21.368], [-18.938, 5.286, 21.358], [-16.339, 7.077, 21.362], [-21.434, 3.56, 21.38], [-12.485, 4.447, 23.225], [-9.927, 6.219, 23.225], [-15.042, 7.991, 23.225], [-20.156, 4.447, 23.225], [-17.599, 6.219, 23.225], [-22.714, 7.991, 23.225], [-12.485, 7.105, 23.225], [-9.927, 3.561, 23.225], [-15.042, 5.333, 23.225], [-20.156, 7.105, 23.225], [-17.599, 3.561, 23.225], [-22.714, 5.333, 23.225], [-13.763, 6.219, 25.308], [-11.206, 7.991, 25.308], [-16.32, 4.447, 25.308], [-21.435, 6.219, 25.308], [-18.878, 7.991, 25.308], [-23.992, 4.447, 25.308], [-11.206, 5.333, 25.308], [-23.992, 7.105, 25.308], [-13.763, 3.561, 25.308], [-18.878, 5.333, 25.308], [-16.32, 7.105, 25.308], [-21.435, 3.561, 25.308]]}, "structure_relaxed_by_DFT": {"cell_angstrom": [[-0.0, 5.315, 0.0], [-15.343, 0.0, 0.0], [0.0, 0.0, 30.808]], "elements": ["Al", "Al", "Al", "Al", "Al", "Al", "Al", "Al", "Al", "Al", "Ta", "Ta", "Ta", "Ta", "Ta", "Ta", "Ta", "Ta", "Ta", "Ta", "C", "C", "C", "C", "C", "C", "C", "C", "C", "C", "Ta", "Ta", "Ta", "Ta", "Ta", "Ta", "Ta", "Ta", "Ta", "Ta", "Al", "Al", "Al", "Al", "Al", "Al", "Al", "Al", "Al", "Al", "Ta", "Ta", "Ta", "Ta", "Ta", "Ta", "Ta", "Ta", "Ta", "Ta", "C", "C", "C", "C", "C", "C", "C", "C", "C", "C", "Ta", "Ta", "Ta", "Ta", "Ta", "Ta", "Ta", "Ta", "Ta", "Ta", "Cr", "Cr", "Cr", "Cr", "Cr", "Cr", "Cr", "Cr", "Cr", "Cr", "Cr", "Cr", "Cr", "Cr", "Cr", "Cr", "Cr", "Cr", "Cr", "Cr", "Cr", "Cr", "Cr", "Cr", "Cr", "Cr", "Cr", "Cr", "Cr", "Cr", "Cr", "Cr", "Cr", "Cr", "Cr", "Cr", "Cr", "Cr", "Cr", "Cr", "Cr", "Cr", "Cr", "Cr", "Cr", "Cr", "Cr", "Cr"], "positions_angstrom": [[-12.277, 1.773, 5.5], [-13.812, 4.431, 5.5], [-9.209, 1.773, 5.5], [-10.743, 4.431, 5.5], [-6.14, 1.773, 5.5], [-7.674, 4.431, 5.5], [-3.071, 1.773, 5.5], [-4.606, 4.431, 5.5], [-0.003, 1.773, 5.5], [-1.537, 4.431, 5.5], [-10.746, 0.889, 7.719], [-12.28, 3.547, 7.719], [-7.677, 0.889, 7.719], [-9.212, 3.547, 7.719], [-4.609, 0.889, 7.719], [-6.143, 3.547, 7.719], [-1.54, 0.889, 7.719], [-3.074, 3.547, 7.719], [-13.815, 0.889, 7.719], [-0.006, 3.547, 7.719], [-12.278, 0.002, 8.976], [-13.812, 2.659, 8.976], [-9.209, 0.002, 8.976], [-10.743, 2.659, 8.976], [-6.14, 0.002, 8.976], [-7.675, 2.659, 8.976], [-3.072, 0.002, 8.976], [-4.606, 2.659, 8.976], [-0.003, 0.002, 8.976], [-1.537, 2.659, 8.976], [-12.275, 1.772, 10.237], [-13.809, 4.429, 10.237], [-9.206, 1.772, 10.237], [-10.74, 4.429, 10.237], [-6.137, 1.772, 10.237], [-7.672, 4.429, 10.237], [-3.069, 1.772, 10.237], [-4.603, 4.429, 10.237], [0.0, 1.772, 10.237], [-1.534, 4.429, 10.237], [-10.744, 0.875, 12.455], [-12.27, 3.534, 12.453], [-7.675, 0.886, 12.451], [-9.203, 3.536, 12.452], [-4.599, 0.876, 12.453], [-6.135, 3.537, 12.452], [-1.531, 0.878, 12.452], [-3.072, 3.533, 12.455], [-13.807, 0.879, 12.452], [-0.003, 3.543, 12.451], [-12.273, 1.753, 14.687], [-13.799, 4.418, 14.677], [-9.214, 1.757, 14.68], [-10.728, 4.406, 14.688], [-6.128, 1.76, 14.677], [-7.67, 4.425, 14.678], [-3.057, 1.749, 14.688], [-4.601, 4.41, 14.687], [-15.341, 1.768, 14.678], [-1.543, 4.414, 14.68], [-12.28, 5.286, 15.937], [-13.816, 2.652, 15.951], [-9.209, 5.303, 15.955], [-10.721, 2.632, 15.968], [-6.145, 5.31, 15.951], [-7.66, 2.657, 15.904], [-3.05, 5.289, 15.968], [-4.609, 2.628, 15.937], [-15.332, 5.315, 15.904], [-1.537, 2.645, 15.955], [-10.792, 0.842, 17.199], [-12.255, 3.502, 17.176], [-7.691, 0.925, 17.163], [-9.135, 3.526, 17.205], [-4.583, 0.844, 17.176], [-6.136, 3.536, 17.212], [-1.463, 0.869, 17.205], [-3.12, 3.5, 17.199], [-13.808, 0.879, 17.212], [-15.362, 3.582, 17.163], [-12.554, 4.598, 19.612], [-9.782, 6.351, 19.622], [-15.018, 7.928, 19.608], [-20.13, 4.536, 19.557], [-17.768, 6.36, 19.641], [-22.765, 7.996, 19.586], [-12.458, 7.193, 19.557], [-10.096, 3.703, 19.641], [-15.094, 5.338, 19.586], [-20.226, 7.256, 19.612], [-17.453, 3.694, 19.622], [-22.69, 5.27, 19.608], [-13.78, 6.284, 21.677], [-11.233, 8.07, 21.671], [-16.333, 4.52, 21.68], [-21.452, 6.278, 21.663], [-18.905, 8.091, 21.671], [-24.009, 4.511, 21.672], [-11.233, 5.433, 21.671], [-24.004, 7.178, 21.68], [-13.781, 3.621, 21.663], [-18.905, 5.413, 21.671], [-16.338, 7.168, 21.672], [-21.451, 3.626, 21.677], [-12.503, 4.517, 23.721], [-9.946, 6.289, 23.721], [-15.061, 8.06, 23.721], [-20.175, 4.517, 23.721], [-17.618, 6.289, 23.721], [-22.732, 8.06, 23.721], [-12.503, 7.175, 23.721], [-9.946, 3.631, 23.721], [-15.061, 5.403, 23.721], [-20.175, 7.175, 23.721], [-17.618, 3.631, 23.721], [-22.732, 5.403, 23.721], [-13.782, 6.289, 25.803], [-11.225, 8.06, 25.803], [-16.339, 4.517, 25.803], [-21.454, 6.289, 25.803], [-18.896, 8.06, 25.803], [-24.011, 4.517, 25.803], [-11.225, 5.403, 25.803], [-24.011, 7.175, 25.803], [-13.782, 3.631, 25.803], [-18.896, 5.403, 25.803], [-16.339, 7.175, 25.803], [-21.454, 3.631, 25.803]]}, "notes_on_the_results": {"known_limit": "The work to part is the strained film's, while the metal's surface energy is the unstrained one. The contact angle, the cap on the work of adhesion and any interface energy therefore mix the two, and may be biased where the strain changes the film's area by over 5%, as it does in this cell. The size of that bias wasn't calculated. "}, "run_times": ["search of a film's placings with PET-MAD (128 atoms): 77 s on 16 vCPUs (AMD EPYC).", "r²SCAN+rVV10 relaxation of a slab in our DFT code (128 atoms): 2,027 s on 60 vCPUs (AMD EPYC).", "r²SCAN+rVV10 relaxation of a slab in our DFT code, 4 runs (48 to 80 atoms): 28 to 882 s each on 16 vCPUs (AMD EPYC, Intel Xeon)."]}